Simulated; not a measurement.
{"formula": "Ho2O2S", "space_group": "P-3m1", "property": "electronic permittivity and Born charges", "method": {"name": "HSE06 perturbation theory, with the ions held, on the structure from r²SCAN", "program": "our DFT code", "known_error": "In our tests of HSE06 on 19 crystals without moments, the electronic permittivity was typically 2% from the measured one, and at worst 35% too low, but no tested crystal had 4f in the core."}, "notes": ["The indices and the reflectance, at normal incidence, hold well below the gap and above the vibrations, and the polarisability is by Clausius and Mossotti's relation. A single permittivity is a mean over directions, and the single index and the reflectance follow from the mean electronic permittivity. The principal indices are listed lowest first, and the birefringence is their spread.", "Tensors have x along a and y in the plane of a and b, and a Born tensor is that of the atom at its site's listed position, with a row for each direction of the field.", "The structure's stability wasn't tested in HSE06.", "The remaining notes are on the crystal's structure and ground state.", "Ho is calculated as trivalent, with its 4f electrons held in the core, so their moment and levels are left out. Its PAW file is pslibrary's, regenerated with an added f projector that was set by agreement with VASP.", "The gap in r²SCAN is usually too narrow, but the 4f levels that are left out, above all Pr's and Tb's, can really lie inside a wide gap, and make the real one narrower still."], "caution": "The crystal's structure or ground state is in some doubt; see the notes after the results.", "structure": {"cell": {"a": 3.761, "c": 6.551}, "sites": [["Ho", "2d", "1/3", "2/3", 0.2834], ["O", "2d", "1/3", "2/3", 0.6289], ["S", "1a", 0, 0, 0]], "relaxed_in": "r²SCAN", "starting_structure": "a calculated one from the Materials Project"}, "values": {"electronic_permittivity": 4.58, "refractive_index": 2.14, "principal_refractive_indices": [2.131, 2.143, 2.143], "birefringence": 0.011, "reflectance_below_the_gap": 0.132, "electronic_polarisability_Å3_per_formula_unit": 10.4, "electronic_permittivity_tensor": [[4.59, 0, 0], [0, 4.59, 0], [0, 0, 4.54]], "born_charges_e": [{"site": "Ho", "mean": 3.75, "tensor": [[3.69, 0, 0], [0, 3.69, 0], [0, 0, 3.86]]}, {"site": "O", "mean": -2.64, "tensor": [[-2.6, 0, 0], [0, -2.6, 0], [0, 0, -2.72]]}, {"site": "S", "mean": -2.21, "tensor": [[-2.17, 0, 0], [0, -2.17, 0], [0, 0, -2.27]]}]}, "ground_state": {"method": "r²SCAN", "program": "our DFT code", "energy_above_hull_meV_per_atom": 0, "magnetic_order_without_4f_moments": "none"}, "notes_on_the_results": {"notes": ["The field's first k-mesh was too coarse, so HSE06's response is from a finer one.", "The remaining notes are on the crystal's structure and ground state.", "Learned potentials relaxed some other structures of this formula and put them higher, and DFT didn't calculate them, so one may still be lower."]}, "run_times": {"this_property": ["Our DFT code, HSE06 single point (5 atoms, 36 k-points): 10 s on 16 vCPUs (AMD EPYC).", "Our DFT code, HSE06 DFPT permittivity and Born charges with their ground state, 2 runs (5 atoms): 61 s (36 k-points) and 4.1 min (144 k-points, 144-point k-mesh for the field's response in a reduced basis, 400-point k-mesh for the sum of the electric susceptibility, 32-point k-mesh for the exact exchange in that response) on 16 vCPUs (AMD EPYC).", "Together these used 85 vCPU-minutes."]}}